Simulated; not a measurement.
{"formula": "ScRu2Sb", "space_group": "Fm-3m", "property": "Mössbauer parameters", "of": {"nucleus": "121Sb"}, "method": {"name": "r²SCAN", "program": "dft", "known_error": "In our tests its isomer shifts missed 16 measured ones by 0.5 mm/s on average, and its quadrupole couplings missed 83 measured ones of various elements, three of them Sb's, by 10% in the median."}, "notes": ["The parameters are for atoms at rest. Velocities are for the γ ray of 37.13 keV.", "The isomer shift is against InSb, from the density at the nucleus by a straight line that is fitted to the measured shifts of 16 sites. In our tests that line put InSb itself at +0.47 mm/s, and not at zero. How well it ranks similar crystals hasn't been tested.", "The values leave out spin–orbit coupling."], "caution": "The crystal's structure or ground state is in some doubt; see the notes after the results.", "values": {"sites": {"Sb": {"isomer_shift_mm_per_s": 3.62, "quadrupole_coupling_mm_per_s": 0}}}, "structure": {"cell": {"a": 6.345}, "sites": [["Sc", "4a", 0, 0, 0], ["Ru", "8c", 0.25, 0.25, 0.25], ["Sb", "4b", 0.5, 0.5, 0.5]], "relaxed_in": "r²SCAN", "starting_structure": "a calculated one from the Materials Project"}, "ground_state": {"method": "r²SCAN", "program": "dft", "energy_above_hull_meV_per_atom": 0, "magnetic_order": "none"}, "notes_on_the_results": {"notes": ["By Löwdin's projections, Sb's valence shell holds 1.41 s and 3.35 p electrons. These counts move charge from anions to cations, so they compare only between sites with like neighbours, and to about 0.03 electron. In a few test crystals an s electron was worth about −19 mm/s of shift, and a p electron +1.", "The remaining notes are on the crystal's structure and ground state.", "The ground state's bands, in r²SCAN, touch or overlap only slightly, and that functional can close a real gap."]}, "run_times": {"this_property": ["r²SCAN single point with electric field gradients, 2 runs (4 atoms): 8 s (18×18×18 k-mesh) and 20 s (25×25×25 k-mesh) on 4 vCPUs (AMD EPYC).", "r²SCAN single point (4 atoms, 15×15×15 k-mesh): 8 s on 4 vCPUs (AMD EPYC).", "Together these used 2.4 vCPU-minutes."]}}